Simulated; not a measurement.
{"series": "Ions by the loss of OH from Mg(OH)X, in the gas", "what_changes": "the ligand X", "about": "These values are gathered from the members' own records, and the series may have further members that aren't given here. A pair of members is compared in the methods that have both. The methods disagree on it if two put it in opposite orders, each by more than any stated margin, and it's otherwise too close to tell if one is within that margin. Signs are counted likewise. A percentage is null where the mean size is within the margin. Agreement between methods doesn't show that they're right.", "quantities": [{"quantity": "the threshold at 0 K of dissociative attachment, with the electron on what is lost, in eV", "methods_and_checks": ["A threshold is the least energy that an electron has to bring for the parts at rest, with no barrier or resonance calculated, and a negative one means that the step gives out energy. Single points in PySCF, in a triple-zeta basis with diffuse functions (quadruple zeta for CCSD(T)), on ωB97X-D3(BJ) structures, with a shared spin–orbit shift and, unless the value is vertical, zero-point energy. A member may never have been made. Each ion has the lowest form that any start reached. Other isomers weren't searched for, and may lie lower. Thresholds of attachment aren't checked against measurements."], "members": [{"member": "e⁻ + Mg(EtCp)(OH) → Mg(EtCp) + OH⁻ (X = EtCp, ethylcyclopentadienyl)", "ωB97M-V": 3.03, "PBE0-D3(BJ)": 2.86, "r²SCAN-D4": 2.88, "B2GP-PLYP-D3(BJ)": 2.92, "CCSD(T)": 2.94}, {"member": "e⁻ + MgH(OH) → MgH + OH⁻ (X = H)", "ωB97M-V": 3.07, "PBE0-D3(BJ)": 2.9, "r²SCAN-D4": 2.93, "B2GP-PLYP-D3(BJ)": 2.99, "CCSD(T)": 3.04}, {"member": "e⁻ + MgMe(OH) → MgMe + OH⁻ (X = Me)", "ωB97M-V": 3.07, "PBE0-D3(BJ)": 2.9, "r²SCAN-D4": 2.93, "B2GP-PLYP-D3(BJ)": 2.98, "CCSD(T)": 3.06}, {"member": "e⁻ + MgEt(OH) → MgEt + OH⁻ (X = Et)", "ωB97M-V": 3.03, "PBE0-D3(BJ)": 2.86, "r²SCAN-D4": 2.89, "B2GP-PLYP-D3(BJ)": 2.95, "CCSD(T)": 3.03}, {"member": "e⁻ + MgF(OH) → MgF + OH⁻ (X = F)", "ωB97M-V": 2.95, "PBE0-D3(BJ)": 2.8, "r²SCAN-D4": 2.82, "B2GP-PLYP-D3(BJ)": 2.85, "CCSD(T)": 2.93}, {"member": "e⁻ + MgCl(OH) → MgCl + OH⁻ (X = Cl)", "ωB97M-V": 2.95, "PBE0-D3(BJ)": 2.79, "r²SCAN-D4": 2.83, "B2GP-PLYP-D3(BJ)": 2.84, "CCSD(T)": 2.94}, {"member": "e⁻ + MgBr(OH) → MgBr + OH⁻ (X = Br)", "ωB97M-V": 2.94, "PBE0-D3(BJ)": 2.77, "r²SCAN-D4": 2.81, "B2GP-PLYP-D3(BJ)": 2.82, "CCSD(T)": 2.92}, {"member": "e⁻ + MgI(OH) → MgI + OH⁻ (X = I)", "ωB97M-V": 2.92, "PBE0-D3(BJ)": 2.76, "r²SCAN-D4": 2.81, "B2GP-PLYP-D3(BJ)": 2.8, "CCSD(T)": 2.91}, {"member": "e⁻ + Mg(NMe2)(OH) → Mg(NMe2) + OH⁻ (X = NMe2, dimethylamido)", "ωB97M-V": 3.01, "PBE0-D3(BJ)": 2.83, "r²SCAN-D4": 2.84, "B2GP-PLYP-D3(BJ)": 2.89, "CCSD(T)": 2.97}, {"member": "e⁻ + Mg(NEtMe)(OH) → Mg(NEtMe) + OH⁻ (X = NEtMe, ethylmethylamido)", "ωB97M-V": 3.05, "PBE0-D3(BJ)": 2.87, "r²SCAN-D4": 2.89, "B2GP-PLYP-D3(BJ)": 2.93, "CCSD(T)": 3.01}, {"member": "e⁻ + Mg(NEt2)(OH) → Mg(NEt2) + OH⁻ (X = NEt2, diethylamido)", "ωB97M-V": 3.09, "PBE0-D3(BJ)": 2.9, "r²SCAN-D4": 2.91, "B2GP-PLYP-D3(BJ)": 2.97, "CCSD(T)": 3.03}, {"member": "e⁻ + Mg(OH)2 → Mg(OH) + OH⁻ (X = OH, hydroxo)", "ωB97M-V": 3.0, "PBE0-D3(BJ)": 2.83, "r²SCAN-D4": 2.85, "B2GP-PLYP-D3(BJ)": 2.89, "CCSD(T)": 2.96}, {"member": "e⁻ + Mg(OH)(OMe) → Mg(OMe) + OH⁻ (X = OMe, methoxo)", "ωB97M-V": 2.98, "PBE0-D3(BJ)": 2.8, "r²SCAN-D4": 2.82, "B2GP-PLYP-D3(BJ)": 2.86, "CCSD(T)": 2.94}, {"member": "e⁻ + Mg(OH)(OEt) → Mg(OEt) + OH⁻ (X = OEt, ethoxo)", "ωB97M-V": 2.98, "PBE0-D3(BJ)": 2.8, "r²SCAN-D4": 2.82, "B2GP-PLYP-D3(BJ)": 2.86, "CCSD(T)": 2.93}, {"member": "e⁻ + Mg(OH)(OiPr) → Mg(OiPr) + OH⁻ (X = OiPr, isopropoxo)", "ωB97M-V": 2.96, "PBE0-D3(BJ)": 2.78, "r²SCAN-D4": 2.81, "B2GP-PLYP-D3(BJ)": 2.84, "CCSD(T)": 2.93}, {"member": "e⁻ + Mg(OH)(OtBu) → Mg(OtBu) + OH⁻ (X = OtBu, tert-butoxo)", "ωB97M-V": 2.98, "PBE0-D3(BJ)": 2.79, "r²SCAN-D4": 2.81, "B2GP-PLYP-D3(BJ)": 2.85, "CCSD(T)": 2.92}, {"member": "e⁻ + Mg(OH)(acac) → Mg(acac) + OH⁻ (X = acac, acetylacetonato)", "ωB97M-V": 3.27, "PBE0-D3(BJ)": 3.08, "r²SCAN-D4": 3.1, "B2GP-PLYP-D3(BJ)": 3.14, "CCSD(T)": 3.18}, {"member": "e⁻ + Mg(OH)(hfac) → Mg(hfac) + OH⁻ (X = hfac, hexafluoroacetylacetonato)", "ωB97M-V": 3.18, "PBE0-D3(BJ)": 3.0, "r²SCAN-D4": 3.03, "B2GP-PLYP-D3(BJ)": 3.06}, {"member": "e⁻ + Mg(OH)(Me-amd) → Mg(Me-amd) + OH⁻ (X = Me-amd, N,N'-dimethylacetamidinato)", "ωB97M-V": 3.26, "PBE0-D3(BJ)": 3.08, "r²SCAN-D4": 3.1, "B2GP-PLYP-D3(BJ)": 3.16, "CCSD(T)": 3.2}, {"member": "e⁻ + Mg(OH)(dmap) → Mg(dmap) + OH⁻ (X = dmap, 1-dimethylamino-2-propoxo)", "ωB97M-V": 3.29, "PBE0-D3(BJ)": 3.1, "r²SCAN-D4": 3.11, "B2GP-PLYP-D3(BJ)": 3.18}], "agreement": {"margin": 0.05, "all methods": {"on_each_member's_sign": {"agree": 20, "disagree": 0}, "on_each_pair's_order": {"agree": 110, "disagree": 0, "too_close_to_tell": 80}}, "PBE0-D3(BJ) against ωB97M-V": {"on_each_member's_sign": {"agree": 20, "disagree": 0}, "on_each_pair's_order": {"agree": 119, "disagree": 0, "too_close_to_tell": 71}, "mean_difference": -0.175, "mean_absolute_difference_as_percent_of_the_mean_size": 5.8, "mean_absolute_difference_in_changes_between_members_as_percent_of_their_mean_size": 9.9}, "r²SCAN-D4 against ωB97M-V": {"on_each_member's_sign": {"agree": 20, "disagree": 0}, "on_each_pair's_order": {"agree": 114, "disagree": 0, "too_close_to_tell": 76}, "mean_difference": -0.151, "mean_absolute_difference_as_percent_of_the_mean_size": 5.0, "mean_absolute_difference_in_changes_between_members_as_percent_of_their_mean_size": 17.8}, "B2GP-PLYP-D3(BJ) against ωB97M-V": {"on_each_member's_sign": {"agree": 20, "disagree": 0}, "on_each_pair's_order": {"agree": 121, "disagree": 0, "too_close_to_tell": 69}, "mean_difference": -0.111, "mean_absolute_difference_as_percent_of_the_mean_size": 3.7, "mean_absolute_difference_in_changes_between_members_as_percent_of_their_mean_size": 12.6}, "CCSD(T) against ωB97M-V": {"on_each_member's_sign": {"agree": 18, "disagree": 0}, "on_each_pair's_order": {"agree": 77, "disagree": 0, "too_close_to_tell": 76}, "mean_difference": -0.0389, "mean_absolute_difference_as_percent_of_the_mean_size": 1.3, "mean_absolute_difference_in_changes_between_members_as_percent_of_their_mean_size": 29.0}}}, {"quantity": "the threshold at 0 K of dissociative ionisation, in eV", "methods_and_checks": ["A threshold is the least energy that an electron has to bring for the parts at rest, with no barrier or resonance calculated, and a negative one means that the step gives out energy. Single points in PySCF, in a triple-zeta basis with diffuse functions (quadruple zeta for CCSD(T)), on ωB97X-D3(BJ) structures, with a shared spin–orbit shift and, unless the value is vertical, zero-point energy. A member may never have been made. Each ion has the lowest form that any start reached. Other isomers weren't searched for, and may lie lower. The check that follows covers only the members that are marked as within it. On 16 measured thresholds of dissociative ionisation (of halomethanes, three hydrides and three carbonyls), ωB97M-V is off by a mean of 0.25 eV (2.1%), which passes the limit of 3% that was set beforehand, as do its trends."], "members": [{"member": "e⁻ + Mg(EtCp)(OH) → Mg(EtCp)⁺ + OH + 2 e⁻ (X = EtCp, ethylcyclopentadienyl)", "ωB97M-V": 11.01, "PBE0-D3(BJ)": 10.88, "r²SCAN-D4": 10.94, "B2GP-PLYP-D3(BJ)": 11.09, "CCSD(T)": 11.14}, {"member": "e⁻ + MgH(OH) → MgH⁺ + OH + 2 e⁻ (X = H)", "ωB97M-V": 11.63, "PBE0-D3(BJ)": 11.55, "r²SCAN-D4": 11.64, "B2GP-PLYP-D3(BJ)": 11.7, "CCSD(T)": 11.74}, {"member": "e⁻ + MgMe(OH) → MgMe⁺ + OH + 2 e⁻ (X = Me)", "ωB97M-V": 11.3, "PBE0-D3(BJ)": 11.18, "r²SCAN-D4": 11.27, "B2GP-PLYP-D3(BJ)": 11.31, "CCSD(T)": 11.42}, {"member": "e⁻ + MgEt(OH) → MgEt⁺ + OH + 2 e⁻ (X = Et)", "ωB97M-V": 11.11, "PBE0-D3(BJ)": 10.95, "r²SCAN-D4": 11.04, "B2GP-PLYP-D3(BJ)": 11.08, "CCSD(T)": 11.21}, {"member": "e⁻ + MgF(OH) → MgF⁺ + OH + 2 e⁻ (X = F)", "ωB97M-V": 12.42, "PBE0-D3(BJ)": 12.35, "r²SCAN-D4": 12.33, "B2GP-PLYP-D3(BJ)": 12.49, "CCSD(T)": 12.5}, {"member": "e⁻ + MgCl(OH) → MgCl⁺ + OH + 2 e⁻ (X = Cl)", "ωB97M-V": 12.28, "PBE0-D3(BJ)": 12.2, "r²SCAN-D4": 12.23, "B2GP-PLYP-D3(BJ)": 12.34, "CCSD(T)": 12.42}, {"member": "e⁻ + MgBr(OH) → MgBr⁺ + OH + 2 e⁻ (X = Br)", "ωB97M-V": 12.17, "PBE0-D3(BJ)": 12.07, "r²SCAN-D4": 12.12, "B2GP-PLYP-D3(BJ)": 12.21, "CCSD(T)": 12.31}, {"member": "e⁻ + MgI(OH) → MgI⁺ + OH + 2 e⁻ (X = I)", "ωB97M-V": 11.99, "PBE0-D3(BJ)": 11.86, "r²SCAN-D4": 11.94, "B2GP-PLYP-D3(BJ)": 11.98, "CCSD(T)": 12.11}, {"member": "e⁻ + Mg(NMe2)(OH) → Mg(NMe2)⁺ + OH + 2 e⁻ (X = NMe2, dimethylamido)", "note": "In ωB97M-V the form found of Mg(NMe2)⁺ lies 0.06 eV above Mg and NMe2⁺ (rearranged), so it's at best metastable, and a loose complex of those would be lower. The singlet of Mg(NMe2)⁺ lies too close to its triplet to be sure of its spin.", "ωB97M-V": 11.56, "PBE0-D3(BJ)": 11.18, "r²SCAN-D4": 11.18, "B2GP-PLYP-D3(BJ)": 11.49, "CCSD(T)": 11.74}, {"member": "e⁻ + Mg(NEtMe)(OH) → Mg(NEtMe)⁺ (rearranged) + OH + 2 e⁻ (X = NEtMe, ethylmethylamido)", "note": "Mg(NEtMe)⁺ has 1 new Mg–C contact at a bonding distance (2.33 Å). So this value isn't comparable with an intact ion's.", "ωB97M-V": 11.28, "PBE0-D3(BJ)": 11.14, "r²SCAN-D4": 11.18, "B2GP-PLYP-D3(BJ)": 11.31, "CCSD(T)": 11.38}, {"member": "e⁻ + Mg(NEt2)(OH) → Mg(NEt2)⁺ (rearranged) + OH + 2 e⁻ (X = NEt2, diethylamido)", "note": "Mg(NEt2)⁺ has 1 new Mg–C contact at a bonding distance (2.39 Å). So this value isn't comparable with an intact ion's.", "ωB97M-V": 11.24, "PBE0-D3(BJ)": 11.11, "r²SCAN-D4": 11.14, "B2GP-PLYP-D3(BJ)": 11.28, "CCSD(T)": 11.35}, {"member": "e⁻ + Mg(OH)2 → Mg(OH)⁺ + OH + 2 e⁻ (X = OH, hydroxo)", "ωB97M-V": 12.03, "PBE0-D3(BJ)": 11.95, "r²SCAN-D4": 11.95, "B2GP-PLYP-D3(BJ)": 12.09, "CCSD(T)": 12.13}, {"member": "e⁻ + Mg(OH)(OMe) → Mg(OMe)⁺ + OH + 2 e⁻ (X = OMe, methoxo)", "ωB97M-V": 11.96, "PBE0-D3(BJ)": 11.88, "r²SCAN-D4": 11.88, "B2GP-PLYP-D3(BJ)": 11.99, "CCSD(T)": 12.04}, {"member": "e⁻ + Mg(OH)(OEt) → Mg(OEt)⁺ + OH + 2 e⁻ (X = OEt, ethoxo)", "ωB97M-V": 11.87, "PBE0-D3(BJ)": 11.74, "r²SCAN-D4": 11.77, "B2GP-PLYP-D3(BJ)": 11.91, "CCSD(T)": 11.99}, {"member": "e⁻ + Mg(OH)(OiPr) → Mg(OiPr)⁺ (rearranged) + OH + 2 e⁻ (X = OiPr, isopropoxo)", "note": "Mg(OiPr)⁺ has 1 new Mg–C contact at a bonding distance (2.31 Å). So this value isn't comparable with an intact ion's.", "ωB97M-V": 11.69, "PBE0-D3(BJ)": 11.53, "r²SCAN-D4": 11.56, "B2GP-PLYP-D3(BJ)": 11.75, "CCSD(T)": 11.82}, {"member": "e⁻ + Mg(OH)(OtBu) → Mg(OtBu)⁺ (rearranged) + OH + 2 e⁻ (X = OtBu, tert-butoxo)", "note": "Mg(OtBu)⁺ has 1 new Mg–C contact at a bonding distance (2.29 Å). So this value isn't comparable with an intact ion's.", "ωB97M-V": 11.66, "PBE0-D3(BJ)": 11.49, "r²SCAN-D4": 11.52, "B2GP-PLYP-D3(BJ)": 11.72, "CCSD(T)": 11.78}, {"member": "e⁻ + Mg(OH)(acac) → Mg(acac)⁺ + OH + 2 e⁻ (X = acac, acetylacetonato)", "ωB97M-V": 10.79, "PBE0-D3(BJ)": 10.69, "r²SCAN-D4": 10.73, "B2GP-PLYP-D3(BJ)": 10.84, "CCSD(T)": 10.89}, {"member": "e⁻ + Mg(OH)(hfac) → Mg(hfac)⁺ + OH + 2 e⁻ (X = hfac, hexafluoroacetylacetonato)", "ωB97M-V": 11.52, "PBE0-D3(BJ)": 11.42, "r²SCAN-D4": 11.45, "B2GP-PLYP-D3(BJ)": 11.58}, {"member": "e⁻ + Mg(OH)(Me-amd) → Mg(Me-amd)⁺ + OH + 2 e⁻ (X = Me-amd, N,N'-dimethylacetamidinato)", "ωB97M-V": 10.64, "PBE0-D3(BJ)": 10.53, "r²SCAN-D4": 10.59, "B2GP-PLYP-D3(BJ)": 10.67, "CCSD(T)": 10.76}, {"member": "e⁻ + Mg(OH)(dmap) → Mg(dmap)⁺ + OH + 2 e⁻ (X = dmap, 1-dimethylamino-2-propoxo)", "ωB97M-V": 10.72, "PBE0-D3(BJ)": 10.61, "r²SCAN-D4": 10.66, "B2GP-PLYP-D3(BJ)": 10.75}], "agreement": {"margin": 0.05, "all methods": {"on_each_member's_sign": {"agree": 20, "disagree": 0}, "on_each_pair's_order": {"agree": 174, "disagree": 2, "too_close_to_tell": 14}}, "PBE0-D3(BJ) against ωB97M-V": {"on_each_member's_sign": {"agree": 20, "disagree": 0}, "on_each_pair's_order": {"agree": 180, "disagree": 0, "too_close_to_tell": 10}, "mean_difference": -0.128, "mean_absolute_difference_as_percent_of_the_mean_size": 1.1, "mean_absolute_difference_in_changes_between_members_as_percent_of_their_mean_size": 9.4}, "r²SCAN-D4 against ωB97M-V": {"on_each_member's_sign": {"agree": 20, "disagree": 0}, "on_each_pair's_order": {"agree": 179, "disagree": 2, "too_close_to_tell": 9}, "mean_difference": -0.0875, "mean_absolute_difference_as_percent_of_the_mean_size": 0.8, "mean_absolute_difference_in_changes_between_members_as_percent_of_their_mean_size": 10.7}, "B2GP-PLYP-D3(BJ) against ωB97M-V": {"on_each_member's_sign": {"agree": 20, "disagree": 0}, "on_each_pair's_order": {"agree": 180, "disagree": 0, "too_close_to_tell": 10}, "mean_difference": 0.0355, "mean_absolute_difference_as_percent_of_the_mean_size": 0.4, "mean_absolute_difference_in_changes_between_members_as_percent_of_their_mean_size": 6.3}, "CCSD(T) against ωB97M-V": {"on_each_member's_sign": {"agree": 18, "disagree": 0}, "on_each_pair's_order": {"agree": 144, "disagree": 0, "too_close_to_tell": 9}, "mean_difference": 0.117, "mean_absolute_difference_as_percent_of_the_mean_size": 1.0, "mean_absolute_difference_in_changes_between_members_as_percent_of_their_mean_size": 4.3}}}, {"quantity": "the threshold at 0 K of dissociative attachment, with the electron on what remains, in eV", "methods_and_checks": ["A threshold is the least energy that an electron has to bring for the parts at rest, with no barrier or resonance calculated, and a negative one means that the step gives out energy. Single points in PySCF, in a triple-zeta basis with diffuse functions (quadruple zeta for CCSD(T)), on ωB97X-D3(BJ) structures, with a shared spin–orbit shift and, unless the value is vertical, zero-point energy. A member may never have been made. Each ion has the lowest form that any start reached. Other isomers weren't searched for, and may lie lower. Thresholds of attachment aren't checked against measurements."], "members": [{"member": "e⁻ + Mg(EtCp)(OH) → Mg(EtCp)⁻ + OH (X = EtCp, ethylcyclopentadienyl)", "ωB97M-V": 3.6, "PBE0-D3(BJ)": 3.48, "r²SCAN-D4": 3.63, "B2GP-PLYP-D3(BJ)": 3.67, "CCSD(T)": 3.64}, {"member": "e⁻ + MgH(OH) → MgH⁻ + OH (X = H)", "ωB97M-V": 3.94, "PBE0-D3(BJ)": 3.7, "r²SCAN-D4": 3.83, "B2GP-PLYP-D3(BJ)": 4.02, "CCSD(T)": 3.96}, {"member": "e⁻ + MgMe(OH) → MgMe⁻ + OH (X = Me)", "ωB97M-V": 3.91, "PBE0-D3(BJ)": 3.67, "r²SCAN-D4": 3.8, "B2GP-PLYP-D3(BJ)": 3.93, "CCSD(T)": 3.9}, {"member": "e⁻ + MgEt(OH) → MgEt⁻ + OH (X = Et)", "ωB97M-V": 3.87, "PBE0-D3(BJ)": 3.64, "r²SCAN-D4": 3.76, "B2GP-PLYP-D3(BJ)": 3.91, "CCSD(T)": 3.88}, {"member": "e⁻ + MgF(OH) → MgF⁻ + OH (X = F)", "ωB97M-V": 3.24, "PBE0-D3(BJ)": 3.06, "r²SCAN-D4": 3.22, "B2GP-PLYP-D3(BJ)": 3.32, "CCSD(T)": 3.33}, {"member": "e⁻ + MgCl(OH) → MgCl⁻ + OH (X = Cl)", "ωB97M-V": 3.04, "PBE0-D3(BJ)": 2.86, "r²SCAN-D4": 3.06, "B2GP-PLYP-D3(BJ)": 3.11, "CCSD(T)": 3.13}, {"member": "e⁻ + MgBr(OH) → MgBr⁻ + OH (X = Br)", "ωB97M-V": 2.94, "PBE0-D3(BJ)": 2.77, "r²SCAN-D4": 2.97, "B2GP-PLYP-D3(BJ)": 3.01, "CCSD(T)": 3.03}, {"member": "e⁻ + MgI(OH) → MgI⁻ + OH (X = I)", "ωB97M-V": 2.81, "PBE0-D3(BJ)": 2.66, "r²SCAN-D4": 2.86, "B2GP-PLYP-D3(BJ)": 2.89, "CCSD(T)": 2.91}, {"member": "e⁻ + Mg(NMe2)(OH) → Mg(NMe2)⁻ + OH (X = NMe2, dimethylamido)", "ωB97M-V": 3.49, "PBE0-D3(BJ)": 3.27, "r²SCAN-D4": 3.38, "B2GP-PLYP-D3(BJ)": 3.55, "CCSD(T)": 3.54}, {"member": "e⁻ + Mg(NEtMe)(OH) → Mg(NEtMe)⁻ + OH (X = NEtMe, ethylmethylamido)", "ωB97M-V": 3.58, "PBE0-D3(BJ)": 3.37, "r²SCAN-D4": 3.5, "B2GP-PLYP-D3(BJ)": 3.64, "CCSD(T)": 3.61}, {"member": "e⁻ + Mg(NEt2)(OH) → Mg(NEt2)⁻ + OH (X = NEt2, diethylamido)", "ωB97M-V": 3.68, "PBE0-D3(BJ)": 3.47, "r²SCAN-D4": 3.6, "B2GP-PLYP-D3(BJ)": 3.74, "CCSD(T)": 3.7}, {"member": "e⁻ + Mg(OH)2 → Mg(OH)⁻ + OH (X = OH, hydroxo)", "ωB97M-V": 3.51, "PBE0-D3(BJ)": 3.31, "r²SCAN-D4": 3.46, "B2GP-PLYP-D3(BJ)": 3.58, "CCSD(T)": 3.58}, {"member": "e⁻ + Mg(OH)(OMe) → Mg(OMe)⁻ + OH (X = OMe, methoxo)", "ωB97M-V": 3.43, "PBE0-D3(BJ)": 3.21, "r²SCAN-D4": 3.36, "B2GP-PLYP-D3(BJ)": 3.51, "CCSD(T)": 3.51}, {"member": "e⁻ + Mg(OH)(OEt) → Mg(OEt)⁻ + OH (X = OEt, ethoxo)", "ωB97M-V": 3.4, "PBE0-D3(BJ)": 3.19, "r²SCAN-D4": 3.33, "B2GP-PLYP-D3(BJ)": 3.48, "CCSD(T)": 3.47}, {"member": "e⁻ + Mg(OH)(OiPr) → Mg(OiPr)⁻ + OH (X = OiPr, isopropoxo)", "ωB97M-V": 3.37, "PBE0-D3(BJ)": 3.16, "r²SCAN-D4": 3.3, "B2GP-PLYP-D3(BJ)": 3.44, "CCSD(T)": 3.44}, {"member": "e⁻ + Mg(OH)(OtBu) → Mg(OtBu)⁻ + OH (X = OtBu, tert-butoxo)", "ωB97M-V": 3.36, "PBE0-D3(BJ)": 3.15, "r²SCAN-D4": 3.28, "B2GP-PLYP-D3(BJ)": 3.44, "CCSD(T)": 3.41}, {"member": "e⁻ + Mg(OH)(acac) → Mg(acac)⁻ + OH (X = acac, acetylacetonato)", "ωB97M-V": 4.32, "PBE0-D3(BJ)": 4.14, "r²SCAN-D4": 4.27, "B2GP-PLYP-D3(BJ)": 4.39, "CCSD(T)": 4.34}, {"member": "e⁻ + Mg(OH)(hfac) → Mg(hfac)⁻ + OH (X = hfac, hexafluoroacetylacetonato)", "note": "The singlet of Mg(hfac)⁻ lies too close to its triplet to be sure of its spin.", "ωB97M-V": 3.13, "PBE0-D3(BJ)": 2.73, "r²SCAN-D4": 2.74, "B2GP-PLYP-D3(BJ)": 3.09}, {"member": "e⁻ + Mg(OH)(Me-amd) → Mg(Me-amd)⁻ + OH (X = Me-amd, N,N'-dimethylacetamidinato)", "ωB97M-V": 4.41, "PBE0-D3(BJ)": 4.2, "r²SCAN-D4": 4.31, "B2GP-PLYP-D3(BJ)": 4.49, "CCSD(T)": 4.43}, {"member": "e⁻ + Mg(OH)(dmap) → Mg(dmap)⁻ + OH (X = dmap, 1-dimethylamino-2-propoxo)", "ωB97M-V": 4.23, "PBE0-D3(BJ)": 4.03, "r²SCAN-D4": 4.16, "B2GP-PLYP-D3(BJ)": 4.34}], "agreement": {"margin": 0.05, "all methods": {"on_each_member's_sign": {"agree": 20, "disagree": 0}, "on_each_pair's_order": {"agree": 172, "disagree": 3, "too_close_to_tell": 15}}, "PBE0-D3(BJ) against ωB97M-V": {"on_each_member's_sign": {"agree": 20, "disagree": 0}, "on_each_pair's_order": {"agree": 178, "disagree": 1, "too_close_to_tell": 11}, "mean_difference": -0.21, "mean_absolute_difference_as_percent_of_the_mean_size": 5.9, "mean_absolute_difference_in_changes_between_members_as_percent_of_their_mean_size": 9.7}, "r²SCAN-D4 against ωB97M-V": {"on_each_member's_sign": {"agree": 20, "disagree": 0}, "on_each_pair's_order": {"agree": 174, "disagree": 3, "too_close_to_tell": 13}, "mean_difference": -0.072, "mean_absolute_difference_as_percent_of_the_mean_size": 2.4, "mean_absolute_difference_in_changes_between_members_as_percent_of_their_mean_size": 16.6}, "B2GP-PLYP-D3(BJ) against ωB97M-V": {"on_each_member's_sign": {"agree": 20, "disagree": 0}, "on_each_pair's_order": {"agree": 179, "disagree": 0, "too_close_to_tell": 11}, "mean_difference": 0.0645, "mean_absolute_difference_as_percent_of_the_mean_size": 1.9, "mean_absolute_difference_in_changes_between_members_as_percent_of_their_mean_size": 5.4}, "CCSD(T) against ωB97M-V": {"on_each_member's_sign": {"agree": 18, "disagree": 0}, "on_each_pair's_order": {"agree": 143, "disagree": 0, "too_close_to_tell": 10}, "mean_difference": 0.0506, "mean_absolute_difference_as_percent_of_the_mean_size": 1.5, "mean_absolute_difference_in_changes_between_members_as_percent_of_their_mean_size": 7.9}}}]}